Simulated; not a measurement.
{"subject": "A step of wet etching: the Si–Si bond of Si(SiH₃)(OH)₂–SiH₃, attacked in water by HO₂⁻, as an oxidant, with 6 further water molecules", "context": "The cluster is a free molecule that stands for one site of silicon, with no lattice to hold it. The etchant is met in the SC-1 clean. Clusters and etchants are crossed systematically, so this needn't be a workable etch, and one step's rate isn't a film's etch rate.", "cluster_smiles": "O[Si:1](O)([SiH3])[SiH3:2]", "etchant_smiles": "[O-:3][OH:4]", "numbered_atoms": "1 is the centre, 2 leaves it, and 3 or an atom like it attacks, and parts from 4. Protons on N, O, S and halogens are free to move, so the names are of the starting forms.", "total_charge": -1, "method": {"search": "A learned potential (OrbMol-v2), with a correction for the solvent that we fitted to DFT, searched at random for the complexes, intermediates and saddles, with protons passing directly or by way of the other molecules. It kept only paths on which the named etchant breaks the named bond, though a water may bind the centre too, and which leave the cluster's other bonds whole. So an attack by another of the molecules, on another bond or on a capping group may be faster. Most of that search ran on a quicker network that we taught to copy the potential, which then refined the lowest. All structures are closed shells, so no path by way of radicals, or of the solid's own electrons and holes, was searched.", "structures_and_vibrations": "B3LYP-D4 in PySCF, in a C-PCM continuum of water with SMD's radii (but at least 2 Å for metals), then converged the lowest candidates, followed each saddle downhill to both its ends by relaxations in short steps, and gave the vibrations, by differences of its forces. Its basis is def2-SVP on H to F, and def2-TZVP on heavier atoms without the main groups' f functions, with diffuse functions on N, chalcogens and halogens. Every structure, vibration and energy here is from DFT or beyond. ", "energies": "Final energies are single points by PySCF, in the def2-TZVPD basis with density fitting, in SMD's continuum of water at 25 °C, with SMD18's radii for Br and I and at least 2 Å for each metal. Elements past Kr have def2's scalar-relativistic core potentials, and there is no other relativity, no spin–orbit coupling and no counterpoise correction. The second continuum is C-PCM, with 1.2 times the van der Waals radii (1.32 Å for H, and at least 2.4 Å for metals) and no surface tensions. The values in a vacuum are on the same structures. There most ions with two or more negative charges don't bind their last electrons, which only the basis holds in. CCSD(T) is a composite estimate of its basis limit in a vacuum, with ωB97M-V's solvation energy added: Hartree–Fock in quadruple zeta, MP2's correlation extrapolated from triple and quadruple zeta (both by PySCF), and Psi4's DLPNO-CCSD(T) less its local MP2 in triple zeta, with its normal cut-offs, but for a tight one on pairs and looser ones on triples. The bases are jun-cc-pV(n+d)Z for H, B to F and Al to Cl, cc-pwCVnZ for the d block, and aug-cc-pwCVnZ less its highest diffuse shell for the heavier p block, with core potentials from Cu on. The d block's outer cores and the heavier p block's d shells are correlated, and other cores are frozen. On 14 small reactions of ours, the local approximation was 0.014 eV (0.6% of their mean size) from canonical CCSD(T) on average, and at most 0.04 eV (3%), and bound every complex a little too weakly.", "charges_and_bond_orders": "Charges, Wiberg's bond orders (both in intrinsic atomic orbitals) and frontier levels are ωB97M-V's in SMD. Atoms are numbered by their lines in that point's own structure, and angles are in degrees.", "free_energies": "A free energy adds to each method's energy the zero-point and thermal terms of a rigid rotor and harmonic oscillator, with Grimme's free-rotor entropy for soft modes, at 1 mol/L. Each state is the lowest arrangement that was found for it, with no symmetry number or entropy of conformers, so values are for one bond. Changes of conformer and of hydrogen bonds, the moves of protons away from an intermediate's centre or within the reactants' and products' complexes, and a metal's uptake of water are all taken to be fast.", "barriers_and_rates": "The barrier is the largest rise in free energy along the path, from the separate reactants, their complex, or any intermediate that is reached before that rise's top. B3LYP-D4, with estimated thermal terms, judges which minima off the path are so reached. But where such a minimum seemed deep enough to raise the barrier, and its way in lay within about 30 kJ/mol of that top, ωB97M-V at 25 °C settles it for all methods. Every method's barrier is along the path that is lowest by ωB97M-V, which needn't be its own lowest. Rates are Eyring's, with no tunnelling or recrossing. The continuum is that of pure water at 25 °C at every temperature, which is a rough stand-in for a hot or concentrated bath, and its own entropy is counted in the energy. Bringing molecules together costs a gas's entropy here, so a barrier from the separate reactants probably grows too fast with temperature, by roughly 15 kJ/mol in 100 K, and these rates give no reliable activation energy."}, "known_errors": "These calculations missed their check against measurements, in every method. On 31 measured rates of molecules in water, ωB97M-V's barriers are 13 kJ/mol (17%) off on average, which is over a hundredfold in rate. It orders 49 of 53 clearly different pairs of molecules' rates rightly, but its differences are about as far off as the measured ones are large. Against 19 etch rates of Si, Ge and their compounds, each taken as one site's barrier, it's 27 kJ/mol (30%) off, and orders only 16 of 21 clear pairs rightly, so it doesn't predict selectivities. Its 22 activation energies are 30 kJ/mol (51%) too low on average. No molecule tested an oxidation, fluoride's attack on Si, or any bond of Si or Ge but Si–O, and nothing tested HfO₂, ZrO₂, a low-k film or any III–V compound but AlN. For Si–Si and Si–H bonds, ωB97M-V's barriers are 4 kJ/mol (5%) off on average against five etch rates of silicon, in baths with no oxidant. In our oxidations by peroxides, ωB97M-V is on average 14 kJ/mol (about 12% of the barrier) above CCSD(T) at 100 highest saddles whose O–O is over 1.7 Å, by up to 49, but on average level with it at 292 shorter ones. So a barrier with a long O–O is probably too high, and its choice between two mechanisms with unlike O–O lengths is unreliable. The products' complex is the lowest oxidised form that was found, which may lie further steps beyond the last saddle. In our own tests, three new searches in place of the one, with an earlier and less thorough way of following them up, moved 102 barriers by 4 kJ/mol (6%) on average, 13 of them by over 10, and by at most 26. Converging and vibrating the structures again in a triple-zeta basis on every atom moved 21 smaller cases' barriers by 1.2 kJ/mol (1.4%) on average, and by at most 4. The forces leave out the grid's response. Adding it, on a finer grid, moved 34 structures' free energies by 0.3 kJ/mol on average (0.4% of a typical barrier), and by at most 3.", "separate_reactants": {"about": "The zero of every level is the cluster alone at 1 mol/L, and the etchant together with its waters at 1 mol/L, each in the continuum. The etchant's waters are arranged as in a further search, for forms with fewer hydrogen bonds, whose softer vibrations lower the free energy. ", "cluster": {"centre": "Si2", "centre's_charge": 1.08, "centre's_neighbours": [{"atoms": "Si2–Si5", "group": "SiH₃, which leaves", "length_ang": 2.353, "bond_order": 0.93, "charge": 0.33}, {"atoms": "Si2–O1", "group": "OH", "length_ang": 1.664, "bond_order": 0.75, "charge": -0.91, "hydrogen_bonds_accepted": 0, "angle_from_the_leaving_atom": 111}, {"atoms": "Si2–O3", "group": "OH", "length_ang": 1.664, "bond_order": 0.75, "charge": -0.91, "hydrogen_bonds_accepted": 0, "angle_from_the_leaving_atom": 104}, {"atoms": "Si2–Si4", "group": "SiH₃", "length_ang": 2.353, "bond_order": 0.93, "charge": 0.33, "angle_from_the_leaving_atom": 115}], "highest_filled_eV": -9.265, "lowest_empty_eV": 0.773}, "etchant_with_its_waters": {"molecules": "HO₂⁻ + 6 H₂O", "highest_filled_eV": -8.924}}, "mechanism": "oxidation in several steps", "lowest_path_found": [{"point": "the reactants' complex", "molecules": "Si₃H₇O₂⁻ + H₂O₂ + 6 H₂O", "free_energy_at_25_C_kJ_per_mol": {"ωB97M-V": -4.3, "PBE0-D3(BJ)": -14.5, "r²SCAN-D4": -13.6, "LC-ωPBE-D3(BJ)": -1.6, "ωB97M-V in C-PCM": -17.8}, "energy_without_thermal_terms_by_ωB97M-V_kJ_per_mol": -82.3, "centre": "Si2", "centre's_charge": 1.07, "centre's_neighbours": [{"atoms": "Si2–Si5", "group": "SiH₃, which leaves", "length_ang": 2.36, "bond_order": 0.92, "charge": 0.3}, {"atoms": "Si2–O1", "group": "O", "length_ang": 1.613, "bond_order": 0.89, "charge": -1.01, "hydrogen_bonds_accepted": 3, "angle_from_the_leaving_atom": 111}, {"atoms": "Si2–O3", "group": "OH", "length_ang": 1.679, "bond_order": 0.71, "charge": -0.9, "hydrogen_bonds_accepted": 1, "angle_from_the_leaving_atom": 104}, {"atoms": "Si2–Si4", "group": "SiH₃", "length_ang": 2.365, "bond_order": 0.9, "charge": 0.28, "angle_from_the_leaving_atom": 112}]}, {"point": "saddle 1", "what": "Between the two ends of its descents, Si2–O6 forms.", "unstable_mode_per_cm": "92i", "that_mode_mostly_changes": ["Si2–O6"], "free_energy_at_25_C_kJ_per_mol": {"ωB97M-V": 27.7, "PBE0-D3(BJ)": 29.0, "r²SCAN-D4": 22.8, "LC-ωPBE-D3(BJ)": 38.4, "ωB97M-V in C-PCM": 14.4}, "energy_without_thermal_terms_by_ωB97M-V_kJ_per_mol": -57.2, "centre": "Si2", "centre's_charge": 1.11, "centre's_neighbours": [{"atoms": "Si2–Si5", "group": "SiH₃, which leaves", "length_ang": 2.393, "bond_order": 0.85, "charge": 0.24}, {"atoms": "Si2–O1", "group": "OH", "length_ang": 1.68, "bond_order": 0.72, "charge": -0.89, "hydrogen_bonds_accepted": 1, "angle_from_the_leaving_atom": 95}, {"atoms": "Si2–O3", "group": "OH", "length_ang": 1.687, "bond_order": 0.7, "charge": -0.87, "hydrogen_bonds_accepted": 1, "angle_from_the_leaving_atom": 95}, {"atoms": "Si2–Si4", "group": "SiH₃", "length_ang": 2.353, "bond_order": 0.89, "charge": 0.31, "angle_from_the_leaving_atom": 102}, {"atoms": "Si2–O6", "group": "O(O)", "length_ang": 2.179, "bond_order": 0.26, "charge": -0.54, "hydrogen_bonds_accepted": 2, "angle_from_the_leaving_atom": 178}]}, {"point": "intermediate 1", "what": "an adduct", "molecules": "Si₃H₉O₄⁻ + 6 H₂O", "free_energy_at_25_C_kJ_per_mol": {"ωB97M-V": 7.8, "PBE0-D3(BJ)": 11.3, "r²SCAN-D4": 0.1, "LC-ωPBE-D3(BJ)": 25.5, "ωB97M-V in C-PCM": -2.3}, "energy_without_thermal_terms_by_ωB97M-V_kJ_per_mol": -74.3, "centre": "Si2", "centre's_charge": 1.19, "centre's_neighbours": [{"atoms": "Si2–Si5", "group": "SiH₃, which leaves", "length_ang": 2.389, "bond_order": 0.83, "charge": 0.26}, {"atoms": "Si2–O1", "group": "OH", "length_ang": 1.695, "bond_order": 0.68, "charge": -0.89, "hydrogen_bonds_accepted": 1, "angle_from_the_leaving_atom": 121}, {"atoms": "Si2–O3", "group": "OH", "length_ang": 1.704, "bond_order": 0.66, "charge": -0.88, "hydrogen_bonds_accepted": 1, "angle_from_the_leaving_atom": 122}, {"atoms": "Si2–Si4", "group": "SiH₃", "length_ang": 2.446, "bond_order": 0.77, "charge": 0.18, "angle_from_the_leaving_atom": 92}, {"atoms": "Si2–O6", "group": "O(O)", "length_ang": 1.834, "bond_order": 0.48, "charge": -0.55, "hydrogen_bonds_accepted": 1, "angle_from_the_leaving_atom": 83}]}, {"point": "saddle 2", "what": "Between the two ends of its descents, Si5–O6 forms, Si2–Si5 breaks, O6–O7 breaks and H15 moves from O3 to O7.", "unstable_mode_per_cm": "457i", "that_mode_mostly_changes": ["O6–O7", "Si5–O6"], "free_energy_at_25_C_kJ_per_mol": {"ωB97M-V": 29.1, "PBE0-D3(BJ)": 22.0, "r²SCAN-D4": -10.1, "LC-ωPBE-D3(BJ)": 60.3, "ωB97M-V in C-PCM": 19.8}, "energy_without_thermal_terms_by_ωB97M-V_kJ_per_mol": -51.0, "centre": "Si2", "centre's_charge": 1.25, "centre's_neighbours": [{"atoms": "Si2–Si5", "group": "SiH₃, which leaves", "length_ang": 2.451, "bond_order": 0.68, "charge": 0.29}, {"atoms": "Si2–O1", "group": "OH", "length_ang": 1.684, "bond_order": 0.69, "charge": -0.89, "hydrogen_bonds_accepted": 1, "angle_from_the_leaving_atom": 125}, {"atoms": "Si2–O3", "group": "OH", "length_ang": 1.697, "bond_order": 0.66, "charge": -0.88, "hydrogen_bonds_accepted": 1, "angle_from_the_leaving_atom": 120}, {"atoms": "Si2–Si4", "group": "SiH₃", "length_ang": 2.417, "bond_order": 0.79, "charge": 0.22, "angle_from_the_leaving_atom": 90}, {"atoms": "Si2–O6", "group": "O(O)", "length_ang": 1.758, "bond_order": 0.56, "charge": -0.58, "hydrogen_bonds_accepted": 1, "angle_from_the_leaving_atom": 72}], "other_changing_bonds": [{"atoms": "Si5–O6", "length_ang": 2.536, "bond_order": 0.16}, {"atoms": "O6–O7", "length_ang": 1.647, "bond_order": 0.78}]}, {"point": "the products' complex", "molecules": "Si₃H₇O₃⁻ + 7 H₂O", "free_energy_at_25_C_kJ_per_mol": {"ωB97M-V": -547.5, "PBE0-D3(BJ)": -529.1, "r²SCAN-D4": -541.8, "LC-ωPBE-D3(BJ)": -534.4, "ωB97M-V in C-PCM": -561.3}, "energy_without_thermal_terms_by_ωB97M-V_kJ_per_mol": -628.4, "centre": "Si2", "centre's_charge": 1.49, "centre's_neighbours": [{"atoms": "Si2–Si5", "group": "SiH₃(O), which leaves", "length_ang": 3.129, "bond_order": 0, "charge": 1.02}, {"atoms": "Si2–O1", "group": "OH", "length_ang": 1.661, "bond_order": 0.73, "charge": -0.91, "hydrogen_bonds_accepted": 1}, {"atoms": "Si2–O3", "group": "O", "length_ang": 1.596, "bond_order": 0.93, "charge": -1.02, "hydrogen_bonds_accepted": 3}, {"atoms": "Si2–Si4", "group": "SiH₃", "length_ang": 2.348, "bond_order": 0.89, "charge": 0.27}, {"atoms": "Si2–O6", "group": "O(Si)", "length_ang": 1.675, "bond_order": 0.66, "charge": -1.01, "hydrogen_bonds_accepted": 1}]}], "barrier": {"at_25_C_kJ_per_mol": {"ωB97M-V": 33.4, "PBE0-D3(BJ)": 43.5, "r²SCAN-D4": 36.4, "LC-ωPBE-D3(BJ)": 61.9, "ωB97M-V in C-PCM": 37.6}, "range_over_the_methods_kJ_per_mol": 28.5, "that_range_as_percent_of_ωB97M-V's_barrier": 85, "by_ωB97M-V_it_runs": "from the reactants' complex to saddle 2", "its_parts_by_ωB97M-V_kJ_per_mol": {"energy_in_a_vacuum": 47.3, "the_continuum": -16.1, "zero_point_energy": -2.6, "thermal_enthalpy": -1.3, "minus_T_times_entropy": 6.0}, "the_same_rise_by_the_structures'_B3LYP-D4_kJ_per_mol": 46.1}, "rates": [{"celsius": 25, "barrier_by_ωB97M-V_kJ_per_mol": 33.4, "log10_of_the_rate_per_second_with_1_mol_per_L_of_etchant": {"ωB97M-V": 6.9, "PBE0-D3(BJ)": 5.2, "r²SCAN-D4": 6.4, "LC-ωPBE-D3(BJ)": 2.0, "ωB97M-V in C-PCM": 6.2}, "log10_of_the_dilute_rate_constant_from_the_separate_reactants_by_ωB97M-V_L_per_mol_s": 7.7}, {"celsius": 80, "barrier_by_ωB97M-V_kJ_per_mol": 41.2, "log10_of_the_rate_per_second_with_1_mol_per_L_of_etchant": {"ωB97M-V": 6.8, "PBE0-D3(BJ)": 6.3, "r²SCAN-D4": 7.3, "LC-ωPBE-D3(BJ)": 2.2, "ωB97M-V in C-PCM": 7.3}}], "net_reaction": {"about": "That bond's reaction with the neutral reagent, between separate molecules in the continuum with no explicit water, each at 1 mol/L but for water, which is pure. The path's own products may differ from these, as by taking up water. Against eight measured equilibria, ωB97M-V's net reactions are 28 kJ/mol (109%) too favourable for the four in which HF replaces a borate's OH, and 6 (47%) off on average for the rest.", "smiles": "OO + O[Si](O)([SiH3])[SiH3] >> O + O[Si](O)([SiH3])O[SiH3]", "free_energy_at_25_C_kJ_per_mol": {"ωB97M-V": -546.1, "PBE0-D3(BJ)": -519.1, "r²SCAN-D4": -534.9, "LC-ωPBE-D3(BJ)": -534.3, "CCSD(T)": -556.0, "ωB97M-V in C-PCM": -548.6}, "energy_without_thermal_terms_by_ωB97M-V_kJ_per_mol": -561.4}, "starts_in_the_search": 8450, "series": ["Si–SiH₃, with OH or SiH₃ on the centre, in which what changes is the number of SiH₃ groups on the centre", "Si(SiH₃)–SiH₃, with H or OH on the centre, in which what changes is the number of OH groups on the centre", "Si(SiH₃)–SiH₃, with OH or F on the centre, in which what changes is the number of F groups on the centre", "M(OH)₂ with two M′H₃ groups, one of which leaves, in which what changes is the elements M and M′", "Si(SiH₃)(OH)₂–SiH₃ with each etchant"], "structures_ang": {"the separate cluster": ["O -1.272 -1.494 0.429", "Si -0.250 -0.180 0.429", "O -0.117 0.490 1.946", "Si -1.259 1.321 -1.077", "Si 1.951 -0.820 -0.104", "H -1.014 -2.288 0.924", "H -0.899 0.903 2.347", "H -2.605 1.724 -0.587", "H -0.422 2.542 -1.217", "H -1.409 0.693 -2.417", "H 2.867 0.349 -0.034", "H 1.998 -1.378 -1.482", "H 2.433 -1.861 0.844"], "the reactants' complex": ["O -0.745 -0.874 -0.340", "Si 0.824 -1.198 -0.531", "O 1.800 0.145 -0.278", "Si 1.480 -2.865 1.013", "Si 1.304 -1.826 -2.754", "O -1.246 0.463 2.600", "O -1.853 -0.685 1.971", "O 1.387 1.077 2.234", "O -2.028 2.555 1.143", "O -1.739 1.343 -1.318", "O 0.589 3.533 1.055", "O -2.546 -2.426 -1.585", "O 0.812 2.463 -1.524", "H -1.621 1.243 2.087", "H 1.766 0.499 0.647", "H 1.310 -2.400 2.420", "H 0.658 -4.099 0.854", "H 2.907 -3.264 0.849", "H 0.833 -0.794 -3.722", "H 2.763 -2.025 -2.986", "H 0.624 -3.105 -3.102", "H -1.371 -0.758 1.070", "H 1.946 0.823 2.983", "H 0.479 0.737 2.437", "H -1.153 3.013 1.154", "H -2.067 2.162 0.239", "H -1.385 0.454 -0.995", "H -2.402 1.146 -1.996", "H 0.711 3.260 0.115", "H 0.971 2.786 1.562", "H -1.862 -1.876 -1.111", "H -2.282 -3.341 -1.413", "H 1.261 1.659 -1.178", "H -0.125 2.173 -1.602"], "saddle 1": ["O -1.216 -1.417 -0.872", "Si 0.405 -1.253 -0.462", "O 1.132 0.267 -0.541", "Si 1.404 -2.806 0.997", "Si 1.223 -1.964 -2.596", "O -0.395 -0.615 1.461", "O -1.844 -0.446 1.488", "O 0.812 1.660 1.915", "O -2.468 1.891 0.305", "O -0.223 -1.281 4.085", "O -0.237 3.566 0.190", "O -2.175 0.837 -2.293", "O 0.281 2.196 -2.240", "H -1.801 -1.224 -0.102", "H 1.130 0.811 0.275", "H 0.389 -3.739 1.561", "H 2.423 -3.650 0.303", "H 2.102 -2.155 2.142", "H 0.824 -3.366 -2.935", "H 0.763 -1.130 -3.752", "H 2.718 -1.955 -2.670", "H -1.996 0.475 1.129", "H 0.295 0.800 1.921", "H 1.538 1.554 2.547", "H -2.473 1.557 -0.622", "H -1.735 2.550 0.312", "H 0.700 -1.494 4.285", "H -0.226 -1.073 3.114", "H 0.021 3.237 -0.697", "H 0.247 2.986 0.818", "H -1.859 -0.018 -1.928", "H -1.349 1.346 -2.448", "H 0.895 2.398 -2.962", "H 0.694 1.457 -1.728"], "intermediate 1": ["O -0.820 -0.862 -0.286", "Si -0.934 0.758 -0.767", "O 0.515 1.537 -1.212", "Si -1.246 0.059 -3.090", "Si -3.038 1.890 -0.752", "O -0.840 1.413 0.944", "O 0.398 1.147 1.718", "O -0.091 -1.425 2.368", "O 3.014 0.405 1.039", "O -2.779 0.541 2.701", "O 1.349 -2.359 -1.150", "O 2.768 -0.011 -1.734", "O 2.307 -2.285 1.459", "H -0.753 -1.052 0.673", "H 0.919 2.055 -0.497", "H -2.484 -0.754 -3.330", "H -0.136 -0.790 -3.637", "H -1.360 1.190 -4.069", "H -3.482 2.705 0.416", "H -3.075 2.804 -1.934", "H -4.115 0.883 -0.995", "H 0.210 0.258 2.117", "H -0.415 -1.824 3.189", "H 0.783 -1.851 2.155", "H 3.624 0.977 1.528", "H 2.118 0.791 1.175", "H -2.098 0.865 2.064", "H -2.515 -0.373 2.884", "H 1.923 -1.623 -1.465", "H 0.515 -1.892 -0.910", "H 3.082 0.111 -0.813", "H 1.949 0.535 -1.736", "H 2.697 -1.385 1.420", "H 2.007 -2.437 0.529"], "saddle 2": ["O -0.726 -0.942 -0.304", "Si -0.908 0.650 -0.820", "O 0.528 1.417 -1.299", "Si -1.419 -0.017 -3.087", "Si -2.994 1.932 -0.711", "O -0.993 1.417 0.759", "O 0.327 1.280 1.735", "O -0.065 -1.408 2.349", "O 2.908 0.532 1.083", "O -2.783 0.385 2.658", "O 1.481 -2.405 -1.146", "O 2.869 -0.032 -1.678", "O 2.387 -2.186 1.495", "H -0.622 -1.103 0.663", "H 0.937 1.949 -0.597", "H -0.276 -0.679 -3.793", "H -1.818 1.125 -3.968", "H -2.554 -0.987 -3.164", "H -3.664 2.368 0.546", "H -2.716 3.172 -1.497", "H -4.025 1.176 -1.487", "H 0.126 0.408 2.144", "H -0.494 -1.993 2.991", "H 0.827 -1.800 2.152", "H 3.506 1.100 1.592", "H 1.997 0.889 1.242", "H -2.182 0.758 1.974", "H -2.282 -0.355 3.031", "H 2.050 -1.657 -1.442", "H 0.634 -1.954 -0.921", "H 3.100 0.144 -0.741", "H 2.024 0.465 -1.762", "H 2.706 -1.258 1.432", "H 2.114 -2.393 0.570"], "the products' complex": ["O -0.614 -1.542 -0.540", "Si -0.516 0.080 -0.881", "O 0.767 0.795 -0.257", "Si -0.545 0.246 -3.222", "Si -3.477 1.064 -0.649", "O -1.903 0.775 -0.247", "O 1.277 0.627 2.306", "O -1.116 -2.151 2.049", "O 3.160 -0.176 -0.853", "O 1.066 3.417 -0.658", "O 2.009 -2.645 -0.290", "O -1.478 0.580 2.664", "O 1.645 -2.130 2.449", "H -0.858 -1.797 0.395", "H 1.121 0.730 1.314", "H -0.469 1.670 -3.652", "H -1.772 -0.340 -3.832", "H 0.629 -0.461 -3.804", "H -4.253 -0.200 -0.655", "H -4.040 1.987 0.363", "H -3.549 1.684 -1.996", "H 1.906 1.321 2.555", "H -1.350 -1.250 2.371", "H -0.162 -2.243 2.288", "H 3.325 -0.020 -1.795", "H 2.263 0.236 -0.672", "H 0.947 2.433 -0.529", "H 1.074 3.537 -1.619", "H 2.531 -1.847 -0.541", "H 1.084 -2.374 -0.474", "H -0.502 0.700 2.702", "H -1.696 0.798 1.738", "H 1.635 -1.145 2.458", "H 1.860 -2.359 1.515"]}, "run_times": ["search by a learned potential (OrbMol-v2) plus a model of solvation (34 atoms): 1,136 s on 32 vCPUs (AMD EPYC).", "convergence of saddles, with the descents to their ends, by B3LYP-D4 in C-PCM water, in PySCF, 2 runs (34 atoms): 1,107 to 1,655 s each on 16 vCPUs (Intel Xeon).", "relaxation of the lowest candidates by B3LYP-D4 in C-PCM water, in PySCF, 3 runs (34 atoms): 580 to 739 s each on 16 vCPUs (AMD EPYC, Intel Xeon).", "vibrations by B3LYP-D4 in C-PCM water, in PySCF, 5 runs (34 atoms): 973 to 1,370 s each on 32 vCPUs (AMD EPYC, Intel Xeon).", "search by a learned potential (OrbMol-v2) plus a model of solvation, 3 runs (13 to 21 atoms): 25 to 917 s each on 16 vCPUs (AMD EPYC).", "relaxation of the lowest candidates by B3LYP-D4 in C-PCM water, in PySCF, 5 runs (3 to 21 atoms): 17 to 841 s each on 4 vCPUs (AMD EPYC).", "vibrations by B3LYP-D4 in C-PCM water, in PySCF, 3 runs (3 to 13 atoms): 7 to 368 s each on 4 vCPUs (AMD EPYC).", "vibrations by B3LYP-D4 in C-PCM water, in PySCF, 2 runs (14 to 21 atoms): 86 to 324 s each on 16 vCPUs (AMD EPYC).", "search by a learned potential (OrbMol-v2) plus a model of solvation, 2 runs (3 to 4 atoms): 10 to 60 s each on 4 vCPUs (AMD EPYC).", "def2-TZVPD single points in PySCF, in four functionals in SMD water, and in ωB97M-V also in C-PCM and a vacuum, 5 runs (34 atoms): 966 to 1,098 s each on 8 vCPUs (AMD EPYC, Intel Xeon).", "def2-TZVPD single points in PySCF, in four functionals in SMD water, and in ωB97M-V also in C-PCM and a vacuum, 5 runs (3 to 21 atoms): 18 to 374 s each on 4 vCPUs (AMD EPYC)."]}